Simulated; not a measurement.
{"formula": "LaYPdZn", "space_group": "Amm2", "property": "plasma frequency and Fermi velocity", "method": {"name": "r²SCAN", "program": "The DFT code and BoltzTraP2 26.3.1", "known_error": "In our tests on 28 metals, its plasma frequencies missed the measured ones by 13% in the median and were mostly too high, most of all in the magnets Fe and FeSn, at 1.7 and 2.6 times the measured."}, "notes": ["BoltzTraP2 interpolated the bands from 910 irreducible k-points. The sums over the Fermi surface are at 300 K, without spin–orbit coupling. The plasma frequency is Drude's, unscreened. All electrons are taken to have one mean free path λ, which isn't calculated. Correlations that make electrons heavier are left out."], "structure": {"cell": {"a": 4.626, "b": 3.988, "c": 10.754}, "sites": [["La", "2a", 0, 0, 0], ["Y", "2b", 0.5, 0, 0.2802], ["Pd", "2a", 0, 0, 0.7168], ["Zn", "2b", 0.5, 0, 0.5728]], "relaxed_in": "r²SCAN", "starting_structure": "a calculated one from the Alexandria database"}, "values": {"plasma_frequency_eV": 3.5, "rms_fermi_velocity_1e5_m_per_s": 3.46, "resistivity_times_mean_free_path_1e-16_ohm_m2": 15.0, "lowest_plasma_frequency_eV": 3.07, "highest_plasma_frequency_eV": 4.14, "resistivity_times_mean_free_path_along_best_axis_1e-16_ohm_m2": 11.5, "resistivity_times_mean_free_path_along_worst_axis_1e-16_ohm_m2": 19.0}, "ground_state": {"method": "r²SCAN", "program": "dft", "energy_above_hull_meV_per_atom": 57, "magnetic_order": "none"}, "notes_on_the_results": {"notes": ["The plasma frequency is 4.14 eV along b, 3.19 along a and 3.07 along c, with a root mean square of 3.50. On their own k-mesh, these sums have 0.97 states per eV and atom at the Fermi level.", "The resistivity times λ is 11.5 × 10⁻¹⁶ Ω m² along b, 16.6 along a and 19.0 along c, with a harmonic mean of 15.0."]}, "run_times": {"this_property": ["r²SCAN single point with band energies, 4 runs (4 atoms, 480 k-points): from 16 s (bands at 136 k-points) to 31 s (bands at 320 k-points) on 4 vCPUs (AMD EPYC), summing to 93 s.", "r²SCAN single point with band energies (4 atoms, 480 k-points, bands at 910 k-points): 16 s on 16 vCPUs (AMD EPYC).", "BoltzTraP2, band interpolation and Boltzmann transport, 3 runs (4 atoms, 4 bands): from 3 s (136 irreducible k-points) to 7 s (910 irreducible k-points) on 4 vCPUs (AMD EPYC), summing to 13 s.", "Together these used 11 vCPU-minutes."]}}